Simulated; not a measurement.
{"formula": "SrRh6SbAs3", "space_group": "P-6m2", "property": "relaxed structure and formation energy", "method": {"name": "r²SCAN", "program": "dft", "known_error": "On compounds other than oxides and halides in our tests, it missed measured formation enthalpies by 0.06 eV per atom and volumes by 1.6% on average. Its competing phases and elements may have used any of our builds. Put on one zero, their energies agreed within 0.13 meV per atom in nine of ten, but about one magnetic run in fifty ended in another state."}, "notes": ["A learned potential took the relaxation's first steps, and DFT finished it. No distortion of lower symmetry was looked for, except any that an order of spins or orbitals brings, so the crystal may be unstable against one.", "The values with spin–orbit coupling rest on a further run, with no atom moved. All the others leave it out.", "The hull is built from a list of measured and predicted phases of these elements, in the same method. Most of those were relaxed by a learned potential and then loosely by DFT, which in a few left the potential's cell as it was.", "In our tests the cohesive energies of 22 transition metals missed by 0.4 eV per atom on average, and a compound carries its elements' errors in proportion.", "The states at the Fermi level are averaged over about 0.1 eV.", "A label such as Rh1 counts that element's sites, in the structure's order.", "Our list of phases has no other structure of this formula, so none was compared."], "structure": {"cell": {"a": 7.359, "c": 3.883}, "sites": [["Sr", "1a", 0, 0, 0], ["Rh", "3j", 0.5397, 0.4603, 0], ["Rh", "3k", 0.1962, 0.8038, 0.5], ["Sb", "1c", "1/3", "2/3", 0], ["As", "3k", 0.809, 0.191, 0.5]], "relaxed_in": "r²SCAN", "before_relaxation": {"source": "a calculated one from the Open Quantum Materials Database", "space_group": "P-6m2", "cell": {"a": 7.398, "c": 3.917}, "sites": [["Sr", "1a", 0, 0, 0], ["Rh", "3j", 0.5398, 0.4602, 0], ["Rh", "3k", 0.1965, 0.8035, 0.5], ["Sb", "1c", "1/3", "2/3", 0], ["As", "3k", 0.8085, 0.1915, 0.5]]}}, "values": {"formation_energy_eV_per_atom": -0.647, "energy_above_hull_meV_per_atom": 32, "cohesive_energy_eV_per_atom": 4.79, "band_gap_eV": 0.0, "states_at_fermi_level_per_eV_per_atom": 0.52, "unenhanced_sommerfeld_coefficient_mJ_per_K2_per_mol_of_atoms": 1.23, "density_g_per_cm3": 9.59, "volume_Å3_per_atom": 16.56, "magnetic_order": "none", "formation_energy_with_spin_orbit_eV_per_atom": -0.642, "band_gap_with_spin_orbit_eV": 0.0, "states_at_fermi_level_with_spin_orbit_per_eV_per_atom": 0.53, "dimensions_of_bonding": 3, "is_polar": false, "nearest_neighbours_Å": {"Rh–As": 2.47, "Rh–Sb": 2.61, "Sr–As": 3.11}, "neighbours": {"Sr": "6 As at 3.11 Å and 6 Rh at 3.17 Å [SrAs₆ trigonal prism]", "Rh1": "4 As at 2.60 Å, 1 Sb at 2.63 Å and 6 Rh (2 at 2.80 and 4 at 3.02 Å)", "Rh2": "2 As at 2.47 Å, 2 Sb at 2.61 Å, 6 Rh (4 at 3.02 and 2 at 3.03 Å) and 2 Sr at 3.17 Å", "Sb": "9 Rh (6 at 2.61 and 3 at 2.63 Å) [tricapped trigonal prism]", "As": "6 Rh (2 at 2.47 and 4 at 2.60 Å) and 2 Sr at 3.11 Å"}, "shortest_distances_of_other_pairs_Å": {"Sr–Sr": 3.88, "Sb–Sb": 3.88}, "lowest_mixture_of_other_formulas": [{"formula": "Sr6Rh30As19", "space_group": "P3", "share_of_atoms": 0.75, "formation_energy_eV_per_atom": -0.72, "structure_is_from": "the Materials Project"}, {"formula": "RhSb", "space_group": "Pnma", "share_of_atoms": 0.109, "formation_energy_eV_per_atom": -0.524, "structure_is_from": "the Materials Project"}, {"formula": "SrRh6Sb4", "space_group": "P-6m2", "share_of_atoms": 0.1, "formation_energy_eV_per_atom": -0.602, "structure_is_by_analogy": true}, {"formula": "Rh2As", "space_group": "Fm-3m", "share_of_atoms": 0.041, "formation_energy_eV_per_atom": -0.525, "structure_is_from": "the Materials Project"}], "energy_above_that_mixture_meV_per_atom": 32}, "notes_on_the_results": {"notes": ["Through its 6 As, Sr shares faces with 2 Sr, edges with 12 Rh, and corners with 12 Rh. Through its 4 As, Rh1 shares edges with 2 Sr and 4 Rh, and corners with 4 Sr and 12 Rh (Rh–As–Rh 73 to 134°). Through its 2 As, Rh2 shares edges with 2 Sr, and corners with 10 Rh (Rh–As–Rh 73 to 131°). That count leaves out Sb.", "The formation energy is relative to fcc Sr (ferromagnetic in r²SCAN, unlike the real metal; the moments lower that metal by about 8 meV per Sr atom), fcc Rh, rhombohedral Sb and black As (not its usual form).", "No lower state came from starting with parallel or opposed spins."]}, "run_times": {"relaxation_and_ground_state": ["The learned potential PET-MAD, first guess at the structure, which DFT may not use (11 atoms): 12 s on 4 vCPUs (AMD EPYC).", "r²SCAN single point, 9 runs (11 atoms): from 11 s (225 k-points, light settings) to 33 s (225 k-points, spin-polarised, light settings) on 4 vCPUs (AMD EPYC), summing to 3.0 min.", "r²SCAN single point, 4 runs (22 atoms, spin-polarised, light settings): from 17 s (5×5×5 k-mesh) to 39 s (162 k-points) on 16 vCPUs (AMD EPYC), summing to 2.0 min.", "r²SCAN relaxation (11 atoms, 250 k-points, 5 steps): 13 s on 16 vCPUs (AMD EPYC).", "r²SCAN single point with band energies (11 atoms, 270 k-points, bands at 128 k-points): 18 s on 16 vCPUs (AMD EPYC).", "r²SCAN single point with density of states (11 atoms, 128 k-points, 1,024-point k-mesh for the density of states): 28 s on 4 vCPUs (AMD EPYC).", "r²SCAN+SOC single point with density of states (11 atoms, 128 k-points, 1,024-point k-mesh for the density of states): 39 s on 16 vCPUs (AMD EPYC).", "Together these used 65 vCPU-minutes."]}}